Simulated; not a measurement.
{"formula": "Ba3Dy4O9", "space_group": "R32", "property": "electronic permittivity and Born charges", "method": {"name": "HSE06 perturbation theory, with the ions held, on the structure from r²SCAN", "program": "our DFT code", "known_error": "In our tests of HSE06 on 19 crystals without moments, the electronic permittivity was typically 2% from the measured one, and at worst 35% too low, but no tested crystal had 4f in the core."}, "notes": ["The indices and the reflectance, at normal incidence, hold well below the gap and above the vibrations, and the polarisability is by Clausius and Mossotti's relation. A single permittivity is a mean over directions, and the single index and the reflectance follow from the mean electronic permittivity. The principal indices are listed lowest first, and the birefringence is their spread.", "Tensors have x along a and y in the plane of a and b, and a Born tensor is that of the atom at its site's listed position, with a row for each direction of the field. An element's sites are numbered in the structure's order.", "The structure's stability wasn't tested in HSE06.", "The remaining notes are on the crystal's structure and ground state.", "A measured crystal that otherwise matches it is reported with a distortion to a lower symmetry, which the calculated one lacks.", "Dy is calculated as trivalent, with its 4f electrons held in the core, so their moment and levels are left out. Its PAW file is pslibrary's, regenerated with an added f projector that was set by agreement with VASP.", "The gap in r²SCAN is usually too narrow, but the 4f levels that are left out, above all Pr's and Tb's, can really lie inside a wide gap, and make the real one narrower still."], "structure": {"cell": {"a": 6.094, "c": 25.412}, "sites": [["Ba", "3a", 0, 0, 0], ["Ba", "6c", 0, 0, 0.4171], ["Dy", "6c", 0, 0, 0.1565], ["Dy", "6c", 0, 0, 0.2819], ["O", "9d", 0.5647, 0, 0], ["O", "18f", 0.0138, 0.4445, 0.4439]], "relaxed_in": "r²SCAN", "starting_structure": "a measured one from the Crystallography Open Database"}, "values": {"electronic_permittivity": 3.71, "refractive_index": 1.93, "principal_refractive_indices": [1.918, 1.918, 1.94], "birefringence": 0.022, "reflectance_below_the_gap": 0.1, "electronic_polarisability_Å3_per_formula_unit": 30.8, "electronic_permittivity_tensor": [[3.68, 0, 0], [0, 3.68, 0], [0, 0, 3.76]], "born_charges_e": [{"site": "Ba1", "mean": 2.73, "tensor": [[2.94, 0, 0], [0, 2.94, 0], [0, 0, 2.31]]}, {"site": "Ba2", "mean": 2.65, "tensor": [[2.8, -0.01, 0], [0.01, 2.8, 0], [0, 0, 2.34]]}, {"site": "Dy1", "mean": 3.41, "tensor": [[3.2, 0, 0], [0, 3.2, 0], [0, 0, 3.84]]}, {"site": "Dy2", "mean": 3.91, "tensor": [[3.7, -0.06, 0], [0.06, 3.7, 0], [0, 0, 4.31]]}, {"site": "O1", "mean": -2.61, "tensor": [[-2.18, 0, 0], [0, -3.06, -0.43], [0, -0.58, -2.59]]}, {"site": "O2", "mean": -2.47, "tensor": [[-2.65, -0.48, 0.53], [-0.48, -2.18, 0.14], [0.52, 0.04, -2.58]]}]}, "ground_state": {"method": "r²SCAN", "program": "our DFT code", "energy_above_hull_meV_per_atom": 21, "magnetic_order_without_4f_moments": "none"}, "notes_on_the_results": {"notes": ["The remaining notes are on the crystal's structure and ground state.", "The crystal's relaxation began in space group R3 with 16 atoms in the primitive cell, and ended within 0.03 Å of the higher symmetry of space group R32."]}, "run_times": {"this_property": ["Our DFT code, HSE06 single point (16 atoms, 16 k-points): 57 s on 16 vCPUs (AMD EPYC).", "Our DFT code, HSE06 DFPT permittivity and Born charges with their ground state (16 atoms, 16 k-points): 4.7 min on 16 vCPUs (AMD EPYC).", "Together these used 91 vCPU-minutes."]}}